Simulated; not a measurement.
{"formula": "LiCaMnH8", "space_group": "I-4", "property": "spin–orbit splittings at the band edges", "method": {"name": "r²SCAN with spin–orbit coupling", "program": "dft", "known_error": "In our tests on 11 semiconductors with no atom heavier than tellurium, r²SCAN's split-off energies were typically 5% under the measured ones (in Carrier and Wei, arXiv:cond-mat/0403409), while its gaps are usually too narrow, and its spin splittings have had only one test against measurement (Sakano et al., arXiv:1205.3005)."}, "notes": ["The bands, and so the gap, were made self-consistent with spin–orbit coupling, with no atom moved.", "Coordinates of k are in the reciprocal axes of the conventional cell.", "The remaining notes are on the crystal's structure and ground state.", "The gap in r²SCAN is typically 20 to 30% too narrow, by our tests."], "caution": "Some of these results are doubtful; see the notes after them.", "values": {"r²SCAN_gap_without_the_coupling_eV": 1.99, "r²SCAN_gap_with_the_coupling_eV": 1.99, "valence_top_at": "zone-boundary point k = (0.5, 0.5, 0.5)", "conduction_bottom_at": "zone-boundary point k = (0, 0, 1)", "valence_spin_splitting_meV": 4, "conduction_spin_splitting_meV": 0, "conduction_spin_splitting_coefficient_α_eV_Å": 0.05}, "structure": {"cell": {"a": 5.135, "c": 6.954}, "sites": [["Li", "2a", 0, 0, 0], ["Ca", "2b", 0, 0, 0.5], ["Mn", "2c", 0, 0.5, 0.25], ["H", "8g", 0.0976, 0.3697, 0.0659], ["H", "8g", 0.2031, 0.7238, 0.2034]], "relaxed_in": "r²SCAN", "starting_structure": "a calculated one, made by putting other elements into a structure from the Materials Project or the Crystallography Open Database and relaxing it with the learned potential PET-OMat"}, "ground_state": {"method": "r²SCAN", "program": "dft", "energy_above_hull_meV_per_atom": 20, "magnetic_order": "none"}, "notes_on_the_results": {"notes": ["r²SCAN's gap with the coupling, 1.99 eV, is well under HSE06's with spin–orbit coupling, 3.62, which can make the spin splittings many times too large.", "Without the coupling, neither edge is a threefold level that lies clear of the other bands, so no split-off energy is given.", "Spins at the valence edge: the band's two branches lie 3.6 meV apart. The edge is a valley away from the k-points at which time reversal makes them meet, so it has no linear coefficient.", "Spins at the conduction edge: the band's two branches lie within 1 meV of each other. Near the zone-boundary point k = (0, 0, 1) they part by 2αk, with a linear coefficient α of 0.05 eV Å across [0 0 1] and next to nothing along it. The spins turn the opposite way to k as k goes round the point, in Dresselhaus's pattern. Their component along any one axis makes up at most 50% of their squared length, with each direction of k weighted by its splitting squared. Rashba's pattern makes up 0% of the spins' squared length, with the same weights."]}, "run_times": {"this_property": ["r²SCAN+SOC single point with band energies (11 atoms, 5×5×5 k-mesh, with a search for the band edges over many further k-points): 9 s on 16 vCPUs (Intel Xeon)."]}}